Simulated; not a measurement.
{"formula": "K5AgO2S", "space_group": "P4/mmm", "property": "Bader charges", "method": {"name": "r²SCAN+rVV10, with Bader's analysis of the density", "program": "our DFT code", "known_error": "In our tests on over 100 crystals, our DFT code's and VASP's mean charges of an element differed by 0.01 e in the median, and by about 0.3 e at most, in perchlorates, where our DFT code's match a calculation with all the electrons."}, "notes": ["A Bader charge is not an oxidation state: in a salt it's usually smaller, and in an alloy it also counts how the atoms share the space.", "Our own script averages the atoms' charges, and gives any maximum of the density on a bond between two like atoms of a non-metal or metalloid to those atoms.", "The remaining notes are on the crystal's structure and ground state.", "r²SCAN+rVV10 puts Cu's and Ag's filled d levels too high, so such a compound's gap is typically 0.6 to 1.1 eV too narrow, and can close."], "structure": {"cell": {"a": 5.166, "c": 9.114}, "sites": [["K", "1a", 0, 0, 0], ["K", "4i", 0, 0.5, 0.2394], ["Ag", "1b", 0, 0, 0.5], ["O", "2g", 0, 0, 0.2803], ["S", "1c", 0.5, 0.5, 0]], "relaxed_in": "r²SCAN+rVV10", "starting_structure": "a calculated one from the Open Quantum Materials Database"}, "values": {"mean_charges_e": {"K": 0.79, "Ag": 0.18, "O": -1.29, "S": -1.56}, "mean_basin_volumes_Å3": {"K": 21.8, "Ag": 38.8, "O": 16.8, "S": 46.0}}, "ground_state": {"method": "r²SCAN+rVV10", "program": "our DFT code", "energy_above_hull_meV_per_atom": 33, "magnetic_order": "none"}, "notes_on_the_results": {"notes": ["The basins leave out 7% of the cell, where the density is under 0.001 electrons per bohr³."]}, "run_times": {"this_property": ["Our DFT code, r²SCAN+rVV10 single point with Bader charges (9 atoms, 150 k-points): 21 s on 4 vCPUs (Intel Xeon)."]}}